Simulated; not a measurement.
{"material": "amorphous SiO₂/largely crystalline HfO₂ with an oxide layer of 75% Sn and 25% Tc", "family": "dipole layers between amorphous silica and largely crystalline hafnia", "design": {"dopant": "Tc", "codopant": "Sn", "share": 75}, "added_cations_1e14_per_cm2": {"Sn": 5.44, "Tc": 1.81}, "method": "Learned potentials made this structure. NEP89 quenched the two films, and PET-MAD relaxed them, and then, with every mass set to 25 u, melted the middle of the stack at 5000 K, held it at 3200 K for 4.5 ps, cooled it to 1400 K in 9 ps and then to 100 K, and relaxed it. r²SCAN at 500 eV (PAW, Γ point, dipole correction) then relaxed it for up to 12 steps, towards 0.12 eV/Å. Atoms tagged 0 stayed where the potentials put them, and those tagged 2 moved as one body. The undoped stacks' and crystalline oxides' values were calculated beforehand in the DFT code, with the same PAW files. A threshold shift is the vacuum step of a blank, which is the same stack with a layer of HfO₂, less this stack's. In trials with Tc alone, no chain of bonds joined the silica to the hafnia in 8 of 11 cells. The shift of such a cell is that of two separate faces with the oxide between them, and not of a bonded gate stack.", "check_against_measurements": "This method missed its check: for six elements, differences between mean shifts were 0.32 V off, where 0.25 was allowed and predicting no change gives 0.44. That supports a large change's direction, and not its size. The other quantities are unchecked. No measured shift was compared for Sn. No measured shift was compared for Tc.", "limits": "There is no silicon channel, gate metal or fixed charge, and the layer was put at the interface by hand. The potentials have no explicit long-range electrostatics. PET-MAD's energies favour large dipoles more than r²SCAN's do, so it probably exaggerates differences between layers. The slab's free faces can set its gap. The melt's height is fixed by an assumed volume for each oxide, which the added thickness mostly repeats.", "note": "This is one small glass. Its step scatters from glass to glass by 0.6 to 1.2 V, depending on the layer, so only the mean of many is a prediction. A state's shares are as the DFT code divides it among the atoms, and another division would give other shares.", "zero_of_the_shifts": "The blank only adds HfO₂ to HfO₂, which should shift nothing, yet its vacuum step lies 0.26 ± 0.05 V from that of the stack with no layer, for an unknown cause. So the zero of these shifts is unsure by about that much, and those from the blank were mostly more negative than the measured ones.", "threshold_shift_of_all_cells_V": {"mean": 0.016, "standard_error": 0.079, "cells": 110, "mean_from_the_stack_with_no_layer": 0.303}, "r2SCAN": {"vacuum_step_hafnia_less_silica_eV": -1.823, "slab_gap_eV": 0.404, "highest_filled_state_shares": {"O": 0.96, "Si": 0.0, "Hf": 0.03, "Sn": 0.01, "Tc": 0.0}, "lowest_empty_state_shares": {"O": 0.47, "Si": 0.0, "Hf": 0.03, "Sn": 0.0, "Tc": 0.5}, "threshold_shift_V": 0.395, "largest_force_left_eV_per_angstrom": 0.171, "dopants": {"Sn": {"effective_coordination_number": 4.54, "oxygen_bond_angstrom": 2.007, "share_of_its_oxygens_on_Si": 0.3, "share_of_its_oxygens_on_Hf": 0.57}, "Tc": {"effective_coordination_number": 4.13, "oxygen_bond_angstrom": 1.76, "share_of_its_oxygens_on_Si": 0.0, "share_of_its_oxygens_on_Hf": 0.56}}, "Si_O_Si_bridges": 43, "oxygens_on_one_Si": 10, "O_O_bonds": 0}, "structure_from_the_learned_potentials": {"cell_angstrom": [10.5, 10.5, 30.0], "elements": "O Si Si Si O O O Si O O O Si Si O Si O Si Si Si O Si O O Si O O O Si Si O O O O O Si O O Si O O Si O O O O Si O O Si O O O O Si O Si O O O Si Si O O Si O O O O O O O O O O O O O O O Hf O O O Hf O O O Hf O O Hf O Hf O O O O Hf O O O Hf O O Hf O O Hf Hf Hf O O O Hf O Hf O O O O O Hf Hf Hf Hf O O O Hf Hf O O Hf O O O Hf Hf Hf O Hf O O O O O O O O O O O Sn O O O Sn Tc O Sn Tc O O Sn O Sn Sn O O O O", "tags": "001111000001101110010001101001100011101001111100110101001111100011011110122121111112121212212111211222211221211221212212121221111222122211212221111111111111111111111111111", "positions_angstrom": [[3.377, 3.662, 5.892], [4.443, 4.417, 6.876], [7.181, 6.544, 9.035], [3.525, 2.113, 11.669], [5.254, 8.861, 20.488], [9.934, 5.779, 11.321], [4.053, 10.207, 8.341], [3.452, 9.07, 7.338], [10.32, 10.194, 5.706], [0.429, 7.787, 6.989], [9.6, 4.135, 7.204], [3.431, 9.042, 12.223], [4.696, 10.398, 9.816], [0.727, 4.237, 5.249], [2.742, 3.174, 16.765], [4.01, 1.192, 10.436], [0.376, 9.309, 12.573], [1.226, 7.245, 8.338], [0.24, 4.218, 8.322], [6.268, 6.565, 12.381], [5.361, 7.169, 6.821], [0.87, 9.965, 8.161], [9.397, 2.346, 5.215], [9.734, 7.267, 10.63], [0.702, 1.275, 10.074], [4.699, 8.564, 6.434], [7.545, 2.486, 9.395], [9.644, 3.925, 5.617], [10.428, 0.563, 8.836], [1.835, 9.161, 11.876], [8.948, 0.192, 9.503], [4.219, 6.012, 6.754], [7.773, 5.666, 7.848], [6.551, 6.678, 5.829], [0.657, 1.579, 11.692], [5.51, 3.39, 10.634], [10.072, 3.8, 9.69], [0.819, 9.331, 6.661], [4.628, 2.221, 12.825], [2.749, 7.837, 8.176], [1.814, 3.294, 6.095], [8.332, 7.382, 9.795], [6.939, 3.262, 14.414], [7.064, 8.173, 18.37], [4.842, 1.71, 15.822], [4.697, 6.278, 12.183], [6.019, 4.172, 6.484], [0.948, 5.666, 8.434], [7.593, 0.953, 10.046], [6.299, 0.078, 9.597], [9.992, 1.498, 7.583], [9.77, 8.313, 11.856], [1.41, 1.772, 5.685], [4.212, 4.216, 10.049], [2.364, 9.515, 6.21], [7.235, 5.285, 6.339], [3.709, 7.492, 12.606], [3.035, 3.477, 10.873], [0.472, 7.727, 9.693], [9.701, 4.163, 11.222], [7.04, 3.747, 10.305], [4.112, 3.984, 8.401], [5.928, 7.349, 8.348], [10.37, 1.303, 6.001], [6.759, 5.289, 9.927], [10.496, 3.037, 12.061], [1.483, 3.366, 7.693], [7.528, 1.16, 11.658], [4.317, 9.205, 10.845], [8.12, 3.897, 11.516], [4.247, 5.721, 10.698], [8.346, 4.826, 5.222], [2.746, 3.65, 15.226], [3.334, 5.137, 22.967], [10.332, 10.386, 22.964], [10.491, 8.564, 19.019], [6.832, 7.664, 22.777], [1.23, 3.628, 20.52], [3.001, 9.357, 19.349], [2.093, 7.849, 16.823], [9.166, 7.85, 16.878], [1.504, 6.673, 21.008], [1.286, 9.588, 16.957], [10.333, 3.663, 24.353], [3.682, 8.748, 15.803], [8.582, 2.37, 24.724], [8.708, 6.059, 14.189], [1.583, 1.0, 23.247], [2.24, 6.942, 18.612], [5.082, 7.622, 24.733], [3.334, 3.662, 24.35], [8.944, 4.459, 17.006], [5.085, 0.999, 23.247], [9.917, 5.741, 19.155], [0.165, 1.217, 18.905], [6.622, 0.906, 19.106], [3.332, 2.411, 22.764], [6.761, 5.982, 14.278], [5.051, 1.176, 21.154], [1.587, 4.81, 24.784], [3.333, 10.384, 22.961], [8.583, 6.255, 23.264], [1.582, 2.369, 24.718], [4.232, 3.686, 17.413], [5.276, 7.7, 16.788], [8.583, 10.066, 24.781], [10.334, 5.139, 22.972], [6.767, 7.466, 20.482], [10.332, 8.919, 24.36], [1.801, 0.387, 18.307], [1.038, 6.515, 15.838], [5.083, 2.368, 24.719], [10.326, 2.415, 22.766], [6.845, 2.139, 20.542], [5.084, 4.808, 24.783], [3.509, 7.576, 20.24], [10.324, 7.666, 22.778], [8.58, 7.623, 24.739], [1.445, 5.783, 13.304], [6.832, 2.412, 22.765], [5.099, 6.378, 21.123], [8.582, 1.002, 23.25], [4.916, 10.446, 19.271], [5.085, 6.251, 23.261], [6.834, 3.662, 24.352], [8.502, 6.388, 21.226], [3.664, 6.431, 16.232], [8.457, 8.706, 20.258], [1.45, 5.135, 19.184], [3.333, 8.918, 24.356], [6.835, 5.138, 22.969], [1.584, 10.065, 24.778], [10.42, 2.073, 20.623], [5.082, 10.064, 24.779], [1.58, 7.623, 24.731], [8.585, 4.81, 24.785], [5.152, 4.811, 18.905], [3.306, 2.705, 20.696], [6.833, 8.917, 24.359], [6.137, 5.262, 16.113], [1.583, 6.252, 23.261], [6.834, 10.384, 22.964], [3.331, 7.662, 22.776], [1.689, 1.22, 21.169], [10.386, 0.35, 12.437], [3.482, 1.468, 19.15], [0.367, 8.712, 14.082], [6.363, 7.677, 15.172], [8.607, 1.265, 21.183], [1.646, 4.055, 17.599], [3.819, 10.053, 13.395], [5.381, 3.572, 20.459], [2.858, 5.496, 14.655], [3.33, 4.666, 19.796], [8.684, 10.381, 17.702], [2.321, 1.633, 16.858], [4.706, 10.358, 15.19], [8.792, 8.812, 18.22], [4.519, 5.292, 13.518], [6.476, 1.692, 13.248], [8.466, 4.66, 18.579], [8.755, 3.382, 19.795], [4.806, 6.87, 18.682], [5.97, 3.259, 16.221], [2.141, 1.575, 12.293], [10.477, 6.772, 14.18], [10.114, 7.478, 20.693], [5.216, 9.695, 17.374], [6.759, 3.532, 18.132], [6.468, 0.05, 14.288], [7.125, 5.773, 19.108]]}, "structure_after_r2SCAN": {"cell_angstrom": [10.5, 10.5, 30.0], "elements": "O Si Si Si O O O Si O O O Si Si O Si O Si Si Si O Si O O Si O O O Si Si O O O O O Si O O Si O O Si O O O O Si O O Si O O O O Si O Si O O O Si Si O O Si O O O O O O O O O O O O O O O Hf O O O Hf O O O Hf O O Hf O Hf O O O O Hf O O O Hf O O Hf O O Hf Hf Hf O O O Hf O Hf O O O O O Hf Hf Hf Hf O O O Hf Hf O O Hf O O O Hf Hf Hf O Hf O O O O O O O O O O O Sn O O O Sn Tc O Sn Tc O O Sn O Sn Sn O O O O", "tags": "001111000001101110010001101001100011101001111100110101001111100011011110122121111112121212212111211222211221211221212212121221111222122211212221111111111111111111111111111", "positions_angstrom": [[3.377, 3.662, 5.892], [4.443, 4.417, 6.876], [7.15, 6.51, 9.036], [3.466, 2.018, 11.676], [5.21, 8.251, 20.205], [9.904, 5.733, 11.242], [4.053, 10.207, 8.341], [3.452, 9.07, 7.338], [10.32, 10.194, 5.706], [0.429, 7.787, 6.989], [9.6, 4.135, 7.204], [3.43, 8.895, 12.235], [4.676, 10.294, 9.83], [0.727, 4.237, 5.249], [2.478, 2.867, 16.519], [4.024, 1.078, 10.501], [0.298, 9.241, 12.628], [1.226, 7.245, 8.338], [0.24, 4.218, 8.322], [6.157, 6.188, 12.313], [5.361, 7.169, 6.821], [0.87, 9.965, 8.161], [9.397, 2.346, 5.215], [9.717, 7.233, 10.613], [0.689, 1.232, 10.101], [4.699, 8.564, 6.434], [7.461, 2.427, 9.374], [9.644, 3.925, 5.617], [10.428, 0.563, 8.836], [1.819, 9.085, 12.065], [8.935, 0.173, 9.47], [4.219, 6.012, 6.754], [7.773, 5.666, 7.848], [6.551, 6.678, 5.829], [0.606, 1.523, 11.716], [5.462, 3.342, 10.679], [10.066, 3.738, 9.67], [0.819, 9.331, 6.661], [4.554, 2.11, 12.861], [2.749, 7.837, 8.176], [1.814, 3.294, 6.095], [8.285, 7.339, 9.828], [6.719, 3.14, 14.248], [7.128, 7.304, 18.142], [4.828, 1.216, 15.82], [4.557, 6.065, 12.152], [6.019, 4.172, 6.484], [0.948, 5.666, 8.434], [7.567, 0.893, 10.004], [6.282, -0.034, 9.637], [9.992, 1.498, 7.583], [9.737, 8.284, 11.827], [1.41, 1.772, 5.685], [4.162, 4.128, 10.032], [2.364, 9.515, 6.21], [7.235, 5.285, 6.339], [3.692, 7.345, 12.61], [2.99, 3.352, 10.837], [0.449, 7.727, 9.68], [9.676, 4.125, 11.191], [6.983, 3.702, 10.283], [4.112, 3.984, 8.401], [5.928, 7.349, 8.348], [10.37, 1.303, 6.001], [6.666, 5.221, 9.852], [10.447, 2.988, 12.054], [1.483, 3.366, 7.693], [7.539, 1.109, 11.621], [4.232, 9.077, 10.809], [8.084, 3.871, 11.473], [4.107, 5.637, 10.641], [8.346, 4.826, 5.222], [2.516, 3.398, 15.01], [3.202, 4.441, 22.833], [10.201, 9.69, 22.83], [10.399, 7.636, 18.736], [6.701, 6.968, 22.643], [0.959, 2.948, 20.369], [3.001, 8.664, 18.773], [2.193, 7.475, 16.96], [9.109, 7.363, 16.397], [1.272, 5.989, 20.884], [1.098, 9.062, 16.796], [10.202, 2.967, 24.219], [3.683, 8.363, 15.808], [8.45, 1.673, 24.59], [8.685, 5.734, 14.096], [1.451, 0.304, 23.113], [2.264, 6.22, 18.611], [4.95, 6.926, 24.598], [3.202, 2.965, 24.216], [8.809, 3.467, 16.842], [4.953, 0.302, 23.113], [9.63, 4.894, 18.873], [0.083, 0.627, 18.693], [6.527, 0.393, 18.914], [3.2, 1.714, 22.629], [6.771, 5.526, 14.08], [4.891, 0.475, 20.989], [1.455, 4.113, 24.65], [3.201, 9.687, 22.827], [8.451, 5.559, 23.13], [1.451, 1.673, 24.583], [3.981, 3.325, 17.193], [5.27, 7.018, 16.538], [8.452, 9.37, 24.647], [10.202, 4.443, 22.837], [6.698, 6.772, 20.271], [10.2, 8.222, 24.225], [1.714, -0.016, 17.92], [0.997, 6.265, 15.892], [4.951, 1.672, 24.585], [10.194, 1.718, 22.632], [6.704, 1.431, 20.495], [4.952, 4.112, 24.648], [3.501, 6.995, 20.055], [10.192, 6.97, 22.644], [8.449, 6.927, 24.605], [1.179, 5.839, 13.285], [6.7, 1.716, 22.63], [4.964, 5.728, 20.932], [8.451, 0.306, 23.115], [4.896, 9.824, 18.938], [4.954, 5.554, 23.126], [6.703, 2.965, 24.218], [8.421, 5.748, 21.07], [3.558, 5.99, 16.106], [8.388, 8.083, 20.06], [1.296, 4.506, 19.15], [3.202, 8.221, 24.222], [6.703, 4.441, 22.835], [1.453, 9.368, 24.644], [10.309, 1.328, 20.476], [4.95, 9.368, 24.644], [1.449, 6.926, 24.597], [8.453, 4.114, 24.651], [4.966, 4.212, 18.834], [3.227, 1.935, 20.548], [6.702, 8.22, 24.224], [6.038, 4.985, 16.029], [1.452, 5.556, 23.127], [6.702, 9.688, 22.83], [3.199, 6.966, 22.641], [1.587, 0.5, 21.01], [10.343, 0.292, 12.455], [3.421, 0.817, 18.905], [0.134, 8.682, 14.142], [6.278, 7.28, 14.91], [8.485, 0.544, 21.051], [1.381, 3.64, 17.43], [4.031, 9.842, 13.384], [5.289, 2.879, 20.295], [2.597, 5.283, 14.5], [3.148, 3.859, 19.697], [8.598, 9.681, 17.634], [2.127, 1.307, 16.564], [4.966, 9.84, 15.168], [8.768, 8.067, 17.92], [4.246, 5.016, 13.385], [6.368, 1.446, 13.138], [8.262, 3.827, 18.375], [8.527, 2.552, 19.561], [4.796, 6.264, 18.55], [5.633, 2.977, 15.947], [2.092, 1.499, 12.326], [10.297, 6.766, 14.389], [9.969, 6.915, 20.607], [5.516, 9.095, 17.151], [6.526, 3.048, 17.814], [6.66, -0.128, 14.243], [6.992, 4.964, 19.134]]}, "run_times": ["melt and quench of 2 cells with the learned potential PET-MAD, 64 runs (171 atoms): 4,347 to 7,940 s each on 4 vCPUs (AMD EPYC).", "r²SCAN relaxation, 126 runs (171 atoms): 133 to 1,594 s each on 16 vCPUs (AMD EPYC, Intel Xeon).", "HSE06 single point, 4 runs (171 atoms): 742 to 1,314 s each on 16 vCPUs (AMD EPYC)."]}